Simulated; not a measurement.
{"property": "capture of carriers at a defect's level", "host": "α-Al₂O₃", "formula": "Al2O3", "space_group": "R-3c", "defect": "Ga on a site of Al next to Ge on a site of Al", "symbol": "Ga_Al–Ge_Al", "level": "(-2/-3)", "method": "Every value is calculated by DFT, and not measured, in our plane-wave PAW DFT code. Each is under its method's name: the screened hybrid HSE06; DD-r²SCAN, which is r²SCAN with a share of 1/ε∞ = 0.322 of unscreened exact exchange; the middle-range hybrid HISS; or plain r²SCAN, whose gap is too narrow. The cell has 190 sites, on r²SCAN's lattice, with one mean-value k-point and smooth cutoffs centred on 510 eV (HSE06 and HISS) and 540 eV (DD-r²SCAN and r²SCAN). Each charge's start came from a search of many sites, shapes and spins in r²SCAN and HSE06, on an earlier build. HSE06 relaxed those starts. To find two states that a downhill path joins, one charge's structure is then given the other charge and relaxed. Each method relaxed both states at those spins, and followed each along the line through the minima, with closed shells kept unpolarised. Lower electronic states were searched for at both minima's structures, and not at the other points. The points take a looser SCF tolerance than the default, which moved a test's energy by under 0.2 meV. Where the carrier leaves its orbital on the defect, the difference of the two curves is extended as a straight line. Levels have Kumagai and Oba's correction (Phys. Rev. B 89, 195205), and count from that method's own band edges. The ions beyond the cell are added, as a second vibration that a point charge displaces, to the relaxation energies, Huang–Rhys factors, light, barriers and cross-sections. Cross-sections follow Alkauskas, Yan and Van de Walle (Phys. Rev. B 90, 075202), on each method's anharmonic curves. All take HSE06's electron–phonon coupling with the bands within 26 meV of the edge, uncorrected for the cell's charge, and a point charge's Sommerfeld factor at HSE06's harmonic mean mass. That analysis is by our own code. There is no spin–orbit coupling, dispersion term, vibrational entropy or narrowing of the gap by vibrations.", "lab_check": {"result": "This kind missed most of the marks that were set before it was compared with measurements. Only its levels passed. The figures are HSE06's, mostly for Si, Ge and GaN, and no gate oxide or silicon nitride was checked.", "levels": "Passed in HSE06 and DD-r²SCAN, and missed in the other two. 55 of 57 were found, and missed by 0.13 eV on average (10% of the gap), and by up to 0.67. DD-r²SCAN's missed by 0.13, HISS's by 0.18 and r²SCAN's by 0.28. Differences within a host missed by 0.14 eV, which is 90% of their mean size, though those over 0.2 eV had the right sign in 93% of pairs. The only three in oxides (Ga₂O₃ and ZnO) were all about 0.4 eV too shallow (34 to 71% of their depth). HSE06's gaps of GaN and AlN are 8% too narrow, and the other hybrids' 5 to 16% too wide. Oxides' gaps may be further off.", "relaxation_energies": "Missed. 20 were too large by 0.17 eV on average (53% of the measured mean), as an offset and not a factor, and the other hybrids' were larger still. In GaN about 0.07 eV of that comes from how the measured ones are defined. Changes within a host were good to 28%, and those over 0.1 eV had the right sign in 96% of pairs. Ten phonon energies were 37% too low, largely as they leave out the ions beyond the cell.", "light": "Missed. All 16 energies were too low, by 0.45 eV on average (17%; DD-r²SCAN's missed by 12% and HISS's by 11%) and by up to 1.3 in ZnO, though changes over 0.2 eV within a host all had the right sign. Ten widths in GaN were within 11% on average, but their order was unreliable.", "cross_sections": "Missed badly. 30 of 44 got a value. The 16 that release under three times their relaxation energy were off by a median factor of 10, and by up to 10⁵. The other 14 were off by a median factor of about 6,000, and by up to 10¹⁰ or more, nearly all too low, as were all 7 at attractive centres.", "barriers": "Missed. The cross-sections' own had a value for only 11, which missed by 0.02 eV on average, or as much as their size. Of the 16 classical barriers on the curves, 8 were under 0.1 eV, and the rest were 0.12 to 2.3 eV. So a high barrier or a small cross-section here doesn't show that the real capture is slow."}, "known_error": "A random sample, of 69 levels of 25 defects, was repeated in HSE06 in a cell about twice as large, at one k-point. In gaps over 2 eV the levels moved by 0.3% of the gap on average, the relaxation energies by 1.5% of their mean and the barriers by 5% of theirs. In narrower gaps those were 1.3%, 7% and 27%, the last mostly in a few cases. Cross-sections typically moved under twofold, but at worst by over 10⁵ (in Ge). By the later, fuller set of those repeats, about one in nine distances between the minima, and one in seven Huang–Rhys factors, moved by 10% or more. Searching 26 crossings in all coordinates changed their barriers by about 20% of their mean, and lowered 5 by over 0.1 eV. In a small cell, VASP's HSE06 repeated 172 sums of the two relaxation energies to 0.3% of their mean in the wider gaps, and to 0.5% in the narrower. In one more it ended in another electronic state, and was 55% higher. A barrier that rests on an extended curve is rough. Searching 61 defects again, with three times the random moves, found a lower state at 7 of their 183 stable charges (4%).", "definitions": "Q is the mass-weighted distance along the straight line from the higher charge's minimum (x = 0) to the lower's (x = 1). A charge's relaxation energy is its energy at the other's structure above its own minimum. Its phonon energy is from the cell's curvature along Q about that minimum, and its Huang–Rhys factor counts the phonons in its relaxation. A barrier on the curves is the least classical energy at which the two states meet, with the carrier at its band's edge. Tunnelling or a crossing off the line can make a real activation energy far lower, and a repulsive centre's field adds to it. Marcus's is (released − λ)²/4λ, for the mean relaxation energy λ, where the two are within twofold. A capture is inverted if it releases more than the final charge's relaxation energy. Light's energies are vertical ones, between the level and that band's edge. They're given where they lie in the gap and both charges keep the carrier on the defect, and don't show that it glows. A width is at half height, for a Gaussian. It takes one vibration along the line for all those in the cell, and so is narrower than they would give wherever soft and stiff ones both take part. A cross-section is for direct capture by many phonons alone, into one final structure, and is the coefficient over √(3kT/m), with the density-of-states mass. It leaves out capture through excited or hydrogen-like states, other vibrations, Auger capture and light, so a real one can be far larger. The carrier is taken to be in its band, though many oxides trap holes by themselves. A host's atom between the sites, with an empty site beside it, has sometimes just swung aside by about 1 Å, with its bonds whole. A small v is a vacancy.", "notes_with_values_in_HSE06_unless_they_name_another_method": ["Some of these results are doubtful; see the notes after them."], "band_gap_eV": {"HSE06": 8.11, "DD-r²SCAN": 10.15, "HISS": 9.45, "r²SCAN": 7.15}, "level_above_valence_band_eV": {"HSE06": 7.28, "DD-r²SCAN": 8.41, "HISS": 7.92, "r²SCAN": 6.52}, "distance_between_the_minima_u½Å": {"HSE06": 2.71, "DD-r²SCAN": 3.0, "HISS": 3.01, "r²SCAN": 2.68}, "longest_move_of_an_atom_Å": {"HSE06": 0.22, "DD-r²SCAN": 0.22, "HISS": 0.23, "r²SCAN": 0.22}, "part_of_each_relaxation_energy_from_ions_beyond_the_cell_eV": 0.39, "states": [{"charge": -2, "net_spin_μB": 1, "structure_in_HSE06": "One Ga lies on a 6-fold site of Al, with 6 O at 1.93 to 2.18 Å. One Ge lies 0.53 Å from a 6-fold site of Al, with 6 O at 2.00 to 2.59 Å. Those two atoms are 2.66 Å apart.", "relaxation_energy_eV": {"HSE06": 1.47, "DD-r²SCAN": 1.55, "HISS": 1.57, "r²SCAN": 1.43}, "phonon_energy_meV": {"HSE06": 34, "DD-r²SCAN": 32, "HISS": 32, "r²SCAN": 33}, "Huang_Rhys_factor": {"HSE06": 35.0, "DD-r²SCAN": 40.0, "HISS": 40.0, "r²SCAN": 35.0}}, {"charge": -3, "net_spin_μB": 0, "structure_in_HSE06": "One Ga lies 0.31 Å from a 6-fold site of Al, with 6 O at 1.96 to 2.39 Å and 1 Ge at 2.42 Å. One Ge lies 0.70 Å from a 6-fold site of Al, with 4 O at 1.93 to 2.44 Å and 1 Ga at 2.42 Å. Those two atoms are 2.42 Å apart.", "relaxation_energy_eV": {"HSE06": 1.63, "DD-r²SCAN": 1.84, "HISS": 1.86, "r²SCAN": 1.56}, "phonon_energy_meV": {"HSE06": 40, "DD-r²SCAN": 38, "HISS": 38, "r²SCAN": 40}, "Huang_Rhys_factor": {"HSE06": 35.0, "DD-r²SCAN": 41.0, "HISS": 42.0, "r²SCAN": 33.0}}], "electron_capture": {"reaction": "Ga_Al–Ge_Al(-2) + e⁻ → Ga_Al–Ge_Al(-3)", "centre": "repulsive", "energy_released_eV": {"HSE06": 0.84, "DD-r²SCAN": 1.74, "HISS": 1.52, "r²SCAN": 0.63}, "barrier_on_the_curves_eV": {"DD-r²SCAN": 0.0, "HISS": 0.02}, "Marcus's_barrier_eV": {"HSE06": 0.08, "DD-r²SCAN": 0.0, "HISS": 0.01, "r²SCAN": 0.13}, "absorbed_light_that_frees_the_carrier_eV": {"HSE06": 2.31, "DD-r²SCAN": 3.29, "HISS": 3.09, "r²SCAN": 2.06}, "doubts_on_the_cross_section": "With the coupling at Ga_Al–Ge_Al(-2) instead, HSE06 gives 3.7e-19 cm².", "direct_multiphonon_cross_section_at_300_K_cm²": {"HSE06": 3.3e-20, "DD-r²SCAN": 1.1e-18, "HISS": 6.5e-19, "r²SCAN": 6e-21}, "its_range_among_the_hybrids_in_decades": 1.5, "in_HSE06": {"coupling_eV_per_u½Å": 0.025, "coupling_taken_at": "Ga_Al–Ge_Al(-3)", "Sommerfeld_factor_at_300_K": 0.00023, "coefficient_at_300_K_cm³_per_s": 6.2e-13, "cross_section_cm²": {"150 K": 1.1e-21, "450 K": 1.8e-19}, "its_activation_energy_near_300_K_eV": 0.12}}, "hole_capture": {"reaction": "Ga_Al–Ge_Al(-3) + h⁺ → Ga_Al–Ge_Al(-2)", "centre": "attractive", "energy_released_eV": {"HSE06": 7.28, "DD-r²SCAN": 8.41, "HISS": 7.92, "r²SCAN": 6.52}, "barrier_rests_on_an_extended_curve_in": "HSE06, DD-r²SCAN, HISS and r²SCAN", "barrier_on_the_curves_eV": {"HSE06": "over 2.5", "DD-r²SCAN": "over 2.5", "HISS": "over 2.5", "r²SCAN": "over 2.5"}, "Marcus's_barrier_eV": {"HSE06": "over 2.5", "DD-r²SCAN": "over 2.5", "HISS": "over 2.5", "r²SCAN": "over 2.5"}, "emitted_light_eV": {"HSE06": 5.8, "DD-r²SCAN": 6.86, "HISS": 6.35, "r²SCAN": 5.09}, "its_width_at_0_K_eV": {"HSE06": 0.64, "DD-r²SCAN": 0.63, "HISS": 0.64, "r²SCAN": 0.63}, "doubts_on_the_cross_section": "In HSE06 the capture releases over three times its relaxation energy, where one vibration gives far too little, and other routes usually take over. An attractive centre often captures much faster through its hydrogen-like states.", "direct_multiphonon_cross_section_at_300_K_cm²": {"HSE06": "under 1e-24", "DD-r²SCAN": "under 1e-24", "HISS": "under 1e-24", "r²SCAN": "under 1e-24"}, "in_HSE06": {"coupling_eV_per_u½Å": 0.012, "coupling_taken_at": "Ga_Al–Ge_Al(-2)", "Sommerfeld_factor_at_300_K": 46.0}}, "agreement_between_methods": {"the_level_lies": {"in the gap's upper half": "HSE06, DD-r²SCAN, HISS and r²SCAN"}, "the_lower_barrier_on_the_curves_is": {"the electron's": "HSE06, DD-r²SCAN, HISS and r²SCAN"}, "the_electron's_capture_is": {"not inverted": "HSE06, DD-r²SCAN, HISS and r²SCAN"}, "the_hole's_capture_is": {"inverted": "HSE06, DD-r²SCAN, HISS and r²SCAN"}, "range_of_λ_among_the_hybrids_as_percent_of_its_mean": 10}, "atoms_in_HSE06": {"orbital_that_takes_the_carrier": "By Löwdin's projections at x = 0.5 and one k-point, which can make like atoms differ, it has 32% on Ge1 (mostly p), 28% on Ga1 (mostly s), 8% on O1 (mostly p), 8% on O3 (mostly p) and 6% on O7 (mostly p), and 1% on the half of the atoms that is furthest from the defect.", "bonds_and_near_distances_that_change_most_Å_from_-2_to_-3": ["Ga1–Ge1 2.66 → 2.42", "O7–Ga1 2.184 → 2.394", "O8–Ge1 2.242 → 2.442", "O6–Ga1 2.172 → 2.335", "O1–Ga1 1.934 → 2.097", "O10–Al1 2.161 → 2.270", "O3–Ga1 1.971 → 2.073"], "columns": "atom | place at x = 0, in Å from the defect's middle | move to x = 1, in Å | moments at x = 0 and 1, in μB | Bader charges likewise", "nearest_atoms": ["Ga1 | 1.06 -0.60 -0.53 | -0.02 -0.05 0.14 | 0.22 0.00 | 1.71 1.18", "Ge1 | -1.06 0.60 0.53 | 0.15 -0.09 -0.09 | 0.27 0.00 | 1.12 1.03", "O1 | 0.83 1.16 0.25 | 0.00 0.16 0.05 | 0.10 0.00 | -1.59 -1.63", "O2 | 2.87 -0.71 0.18 | 0.04 0.01 0.01 | 0.01 0.00 | -1.63 -1.64", "O3 | 0.14 -2.19 0.17 | -0.07 -0.20 -0.01 | 0.09 0.00 | -1.64 -1.69", "O4 | -2.17 -1.08 0.14 | 0.02 -0.04 -0.02 | 0.01 0.00 | -1.68 -1.69", "O5 | 1.88 -1.88 -2.03 | 0.00 -0.01 -0.01 | 0.01 0.00 | -1.67 -1.68", "O6 | 1.88 0.71 -2.06 | 0.00 0.03 -0.01 | 0.01 0.00 | -1.67 -1.69", "O7 | -0.41 -0.69 -2.14 | -0.07 -0.03 -0.10 | 0.08 0.00 | -1.68 -1.71", "O8 | -2.31 2.42 0.12 | -0.02 0.05 0.01 | 0.03 0.00 | -1.68 -1.71", "O9 | -0.48 -0.59 2.37 | 0.00 0.00 -0.02 | 0.01 0.00 | -1.67 -1.66", "Al1 | 1.16 2.24 1.60 | -0.02 0.04 0.06 | 0.01 0.00 | 2.58 2.58", "O10 | 2.79 2.28 0.18 | 0.05 0.01 -0.02 | 0.00 0.00 | -1.71 -1.71"]}, "curves_in_HSE06": {"columns": "x | Q in u½Å | the cell's energy in eV above its own minimum, of Ga_Al–Ge_Al(-2) | of Ga_Al–Ge_Al(-3). Brackets mark a point that the curve leaves out, as one charge's electrons are changing their state there or before it, and a dash one that wasn't obtained.", "points": ["-1.76 | -4.77 | 2.617 | –", "-1.40 | -3.80 | 1.563 | –", "-0.83 | -2.26 | 0.535 | (2.704)", "-0.36 | -0.97 | 0.118 | (1.987)", "0.00 | 0.00 | 0.000 | 1.236", "0.25 | 0.68 | 0.067 | 0.732", "0.50 | 1.35 | 0.273 | 0.336", "0.75 | 2.03 | 0.614 | 0.085", "1.00 | 2.71 | 1.080 | 0.000", "1.32 | 3.57 | 1.837 | 0.145", "1.65 | 4.46 | 2.806 | 0.603", "1.99 | 5.38 | 4.023 | 1.401", "2.34 | 6.34 | (5.591) | 2.601"]}, "host_crystal": {"primitive_cell_Å": ["-4.7596 0.0000 0.0000", "2.3798 -4.1219 0.0000", "-2.3798 1.3740 4.3321"], "supercell_matrix": [[-2, -3, -1], [0, 2, -1], [3, 0, -1]], "nearest_image_Å": 12.7, "means_over_directions_in_r²SCAN": {"optical_permittivity": 3.1, "static_permittivity": 10.1, "mean_longitudinal_optical_phonon_meV": 108}, "masses_of_one_band_and_valley_in_HSE06": {"electron": {"density_of_states": 0.38, "harmonic_mean": 0.38}, "hole": {"density_of_states": 2.1, "harmonic_mean": 0.9}}}, "notes_on_the_results": {"notes_with_values_in_HSE06_unless_they_name_another_method": ["This Ga_Al–Ge_Al(-2) lies 0.40 eV above the lowest that was found at that charge, and so is metastable. The level between the two charges' lowest states is at 7.68 eV from the valence band's edge.", "Ga_Al–Ge_Al(-2) is never the lowest charge (a negative U), by at least 0.03 eV: -1 and -3 are equal at 7.71 eV from the valence band's edge.", "In the search for starts this pair at -3 lay above its separated parts at every Fermi level, so there it isn't bound, and would last only while they can't move."]}, "run_times": ["HSE06 relaxation and search for lower electronic states in our DFT code, 4 runs (190 atoms): 22 to 43 s each on one H100.", "HSE06 in our DFT code: both charges' relaxations, the points of both curves, and the searches for lower electronic states (190 atoms): 154 s on one H100.", "HSE06 relaxation of the perfect supercell, and band edges in the primitive cell, in our DFT code (190 atoms): 22 s on one H200.", "HSE06 electron–phonon couplings with the band edges in our DFT code (190 atoms): 108 s on one H100.", "DD-r²SCAN in our DFT code: both charges' relaxations, the points of both curves, and the searches for lower electronic states (190 atoms): 237 s on one H100.", "DD-r²SCAN relaxation of the perfect supercell, and band edges in the primitive cell, in our DFT code (190 atoms): 14 s on one H200.", "HISS in our DFT code: both charges' relaxations, the points of both curves, and the searches for lower electronic states (190 atoms): 266 s on one H100.", "HISS relaxation of the perfect supercell, and band edges in the primitive cell, in our DFT code (190 atoms): 28 s on one H200.", "r²SCAN in our DFT code: both charges' relaxations, the points of both curves, and the searches for lower electronic states (190 atoms): 679 s on 32 vCPUs (Intel Xeon 6975P-C).", "r²SCAN relaxation of the perfect supercell, and band edges in the primitive cell, in our DFT code (190 atoms): 12 s on 32 vCPUs (AMD EPYC)."]}